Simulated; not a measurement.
{"formula": "Ba3Y2NpO9", "space_group": "Immm", "property": "electric field gradients and quadrupole couplings", "method": {"name": "r²SCAN+U (U = 1 eV on Np)", "program": "dft", "known_error": "In our tests on 74 crystals, none a known magnet or with a U, 83 quadrupole couplings lay typically 10% from the measured ones, but small ones can be far off, and in four salts with nearly degenerate d orbitals Fe's Mössbauer splittings were mostly 1.6 to 3 times too large."}, "notes": ["The gradients are for atoms at rest. Vzz is the tensor's principal value of largest size. A coupling is the size of eQVzz/h, for the isotope's tabulated quadrupole moment Q (Stone, IAEA, INDC(NDS)-0833, 2021). A site's number counts its element's sites in the structure's order.", "Spin–orbit coupling is left out, which can move the gradients at and beside Np. In our tests it moved some heavy elements' by next to nothing, and Bi's in Bi₂Se₃ by over half.", "The gradients are those of the magnetic state, whose order, uneven filling of the orbitals or slight distortion can give a site a gradient or an asymmetry that the structure's symmetry forbids. Where it makes a site's atoms differ, the largest is given. An NQR line leaves out the hyperfine field of that order, which would split it.", "The remaining notes are on the crystal's structure and ground state.", "The ground state's moments on neptunium are the spins alone, without the orbital moments that spin–orbit coupling brings. The real moments on neptunium, and their order, may be quite different, or they may vanish.", "With spin–orbit coupling a gap in r²SCAN+U is usually too narrow, so it needn't be nearer the real one than the gap without.", "r²SCAN+U can choose the wrong magnetic order, or give one to a crystal that really has none."], "caution": "The crystal's structure or ground state is in some doubt; see the notes after the results.", "structure": {"cell": {"a": 6.143, "b": 8.727, "c": 18.459}, "sites": [["Ba", "4g", 0, 0.228, 0], ["Ba", "8l", 0, 0.2628, 0.3432], ["Y", "2b", 0, 0.5, 0.5], ["Y", "2c", 0.5, 0.5, 0], ["Y", "4i", 0, 0, 0.1689], ["Np", "4j", 0.5, 0, 0.3338], ["O", "4h", 0, 0.2472, 0.5], ["O", "8l", 0, 0.2613, 0.1669], ["O", "8m", 0.2491, 0, 0.0872], ["O", "8m", 0.2594, 0, 0.4119], ["O", "8m", 0.2649, 0, 0.2551]], "relaxed_in": "r²SCAN+U (U = 1 eV on Np)", "starting_structure": "a guess, made by putting other elements into another crystal's structure, and relaxing or resizing it with learned potentials"}, "values": {"sites": {"Ba1": {"Vzz_1e21_V_per_m2": -2.41, "asymmetry": 0.67, "isotope": "137Ba", "quadrupole_coupling_size_MHz": 13.7, "highest_NQR_line_MHz": 7.36}, "Ba2": {"Vzz_1e21_V_per_m2": -1.82, "asymmetry": 0.23, "isotope": "137Ba", "quadrupole_coupling_size_MHz": 10.4, "highest_NQR_line_MHz": 5.23}, "Y1": {"Vzz_1e21_V_per_m2": 2.87, "asymmetry": 0.73}, "Y2": {"Vzz_1e21_V_per_m2": -16.1, "asymmetry": 0.02}, "Y3": {"Vzz_1e21_V_per_m2": 6.94, "asymmetry": 0.16}, "Np": {"Vzz_1e21_V_per_m2": null}, "O1": {"Vzz_1e21_V_per_m2": -4.87, "asymmetry": 0.08, "Vzz_axis": "along b (towards a neighbouring Y)", "isotope": "17O", "quadrupole_coupling_size_MHz": 3.02, "highest_NQR_line_MHz": 0.904}, "O2": {"Vzz_1e21_V_per_m2": 1.23, "asymmetry": 0.03, "Vzz_axis": "along its bonds to Np and Y", "isotope": "17O", "quadrupole_coupling_size_MHz": 0.763, "highest_NQR_line_MHz": 0.229}, "O3": {"Vzz_1e21_V_per_m2": -3.81, "asymmetry": 0.01, "Vzz_axis": "towards a neighbouring Y", "isotope": "17O", "quadrupole_coupling_size_MHz": 2.36, "highest_NQR_line_MHz": 0.707}, "O4": {"Vzz_1e21_V_per_m2": 1.38, "asymmetry": 0.07, "Vzz_axis": "along its bonds to Np and Y", "isotope": "17O", "quadrupole_coupling_size_MHz": 0.854, "highest_NQR_line_MHz": 0.256}, "O5": {"Vzz_1e21_V_per_m2": 1.17, "asymmetry": 0.21, "Vzz_axis": "along its bonds to Np and Y", "isotope": "17O", "quadrupole_coupling_size_MHz": 0.727, "highest_NQR_line_MHz": 0.216}}}, "ground_state": {"method": "r²SCAN+U", "program": "dft", "energy_above_hull_meV_per_atom": 5, "magnetic_order": "antiferromagnetic"}, "notes_on_the_results": {"notes": ["In 10²¹ V/m², Vzz comes out as +3.15 (asymmetry 0.08) at Np. That isn't given as a value, since the f shell may be partly filled, and this calculation can't be relied on for which of its orbitals are filled.", "By Löwdin's projections, O1's p orbital along the axis of Vzz holds 1.71 electrons, and the two across it 1.65 each on average; O3's p orbital along the axis of Vzz holds 1.69 electrons, and the two across it 1.65 each on average; O4's p orbital along the axis of Vzz holds 1.55 electrons, and the two across it 1.65 each on average. These counts move charge from anions to cations, so they compare only between sites with like neighbours, and to about 0.03 electron. In our tests an imbalance of under 0.2 electron followed the gradient poorly.", "The remaining notes are on the crystal's structure and ground state.", "The electrons with a U may settle in several states, and this is the lowest that a search found in this cell.", "The ground state's band edges weren't searched for again with spin–orbit coupling, so its gap with that may be too wide."]}, "run_times": {"this_property": ["r²SCAN+U single point with electric field gradients (60 atoms, 36 k-points, spin-polarised): 61 s on 16 vCPUs (AMD EPYC).", "r²SCAN+U single point (60 atoms, 36 k-points, spin-polarised): 86 s on 16 vCPUs (AMD EPYC).", "Together these used 39 vCPU-minutes."]}}